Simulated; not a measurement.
{"formula": "CaZnSiO4·H2O", "space_group": "Cc", "property": "band gap under pressure", "method": {"name": "r²SCAN, from cells of slightly less and more volume with the shape and atoms relaxed, at 0 K", "program": "dft", "known_error": "In our tests of r²SCAN on nine mostly stiff crystals without moments, the gap's dE/d ln V was on average 1.0 eV from the measured one and its dE/dP 7 meV per GPa, though a soft crystal's error per GPa can be many times that."}, "notes": ["The remaining notes are on the crystal's structure and ground state.", "The gap in r²SCAN is typically 20 to 30% too narrow, by our tests."], "structure": {"cell": {"a": 5.111, "b": 15.859, "c": 5.413, "beta": 103.27}, "sites": [["Ca", "4a", 0, 0.0726, 0], ["Zn", "4a", 0.1545, 0.2495, 0.3603], ["H", "4a", 0.2994, 0.0826, 0.5793], ["H", "4a", 0.4717, 0.0125, 0.7533], ["Si", "4a", 0.1647, 0.3619, 0.8788], ["O", "4a", 0.2563, 0.4547, 0.8063], ["O", "4a", 0.2809, 0.3405, 0.1774], ["O", "4a", 0.293, 0.0418, 0.7153], ["O", "4a", 0.2911, 0.2927, 0.7068], ["O", "4a", 0.3365, 0.1438, 0.3112]], "relaxed_in": "r²SCAN", "starting_structure": "a measured one from the Crystallography Open Database"}, "values": {"gap_slope_with_pressure_meV_per_GPa": 51.9, "gap_slope_with_log_volume_eV": -4.94, "least_direct_gap_slope_with_log_volume_eV": -4.94, "hydrostatic_bulk_modulus_GPa": 95.2}, "ground_state": {"method": "r²SCAN", "program": "dft", "energy_above_hull_meV_per_atom": 0, "band_gap_eV": 4.34, "magnetic_order": "none"}, "notes_on_the_results": {"notes": ["With 2% less and more volume (steps of 0.02 in ln V), and the shape and atoms relaxed, the pressure changes by +1.98 and −1.82 GPa, which is a bulk modulus of 95.2 GPa. Each 1% of volume changes a by 0.37%, b by 0.43% and c by 0.21%, and the angles too.", "The r²SCAN gap changes by +99 meV when squeezed and by −98 meV when stretched, so dE/d ln V is −4.94 eV and dE/dP is 51.9 meV per GPa.", "The gap stays direct, so the least direct gap has nearly the same slope."]}, "run_times": {"this_property": ["r²SCAN relaxation in a fixed cell, 7 runs (20 atoms, 216 k-points): from 25 s (2 steps) to 49 s (5 steps) on 16 vCPUs (AMD EPYC), summing to 4.4 min.", "r²SCAN single point with band energies, 3 runs (20 atoms, 48 k-points, bands at 64 k-points): 12 to 14 s each on 16 vCPUs (AMD EPYC), summing to 40 s.", "Together these used 81 vCPU-minutes."]}}